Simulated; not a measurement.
{"formula": "Ti8CN7", "space_group": "Fm-3m", "property": "vacancy", "of": {"defect": "C vacancy", "charge": 0}, "method": {"name": "r²SCAN supercell, relaxed in a fixed cell", "program": "dft", "known_error": "In 25 pure metals the vacancy's energy was 0.3 eV from the measured one on average and up to 1.1 eV off; no alloy or metallic compound was checked, and of magnetic compounds only two oxides, whose O vacancies were 0.3 and 0.9 eV too high."}, "notes": ["It is in a supercell of 96 atoms that repeats every 10.4 Å.", "In the compound the chemical potential of C is at most its element's, and wherever it is lower, the vacancy costs less by as much."], "values": {"formation_energy_with_its_atom_put_in_its_element_eV": 1.34, "the_same_with_no_atom_moved_eV": 1.8, "element_as": "graphite (space group P6_3/mmc)", "change_of_net_moment_muB": 0.0}, "structure": {"cell": {"a": 8.488}, "sites": [["Ti", "8c", 0.25, 0.25, 0.25], ["Ti", "24e", 0.2475, 0, 0], ["C", "4a", 0, 0, 0], ["N", "4b", 0.5, 0.5, 0.5], ["N", "24d", 0, 0.25, 0.25]], "relaxed_in": "r²SCAN", "starting_structure": "an ordered model of a disordered alloy, made by putting other elements into a structure from the Materials Project or the Crystallography Open Database and relaxing it with the learned potential PET-OMat"}, "ground_state": {"method": "r²SCAN", "program": "dft", "energy_above_hull_meV_per_atom": 1, "magnetic_order": "none"}, "notes_on_the_results": {"notes": ["Relaxing moves the nearest atoms: 6 Ti by 0.10 Å outwards on average.", "A learned potential (PET-OMat) gave DFT its first guess, and found no other low minimum by pushing the atoms around this vacancy."]}, "run_times": {"this_property": ["The learned potential PET-OMat, relaxations of a supercell with a vacancy (95 atoms, 1 defect position): 23 s on 16 vCPUs (Intel Xeon).", "r²SCAN relaxation in a fixed cell, 2 runs (3×3×3 k-mesh, 5 steps): 54 s (95 atoms) and 59 s (96 atoms) on 16 vCPUs (AMD EPYC).", "r²SCAN single point, 4 runs (95 atoms): from 31 s (3×3×3 k-mesh) to 2.9 min (180 k-points) on 16 vCPUs (AMD EPYC), summing to 5.8 min.", "r²SCAN single point, 2 runs (16 atoms): 16 s (162 k-points) and 64 s (1,080 k-points) on 4 vCPUs (AMD EPYC).", "Together these used 2.2 vCPU-hours.", "Its runs, timed or not, include those on the perfect crystal, but not any shared ones behind its element's energy."]}}